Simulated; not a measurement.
{"formula": "KEuGeS4", "space_group": "P2_1", "property": "the optical frequencies, with the atoms that move in each", "method": {"name": "lattice dynamics at Γ, starting from the crystal as relaxed in r²SCANh", "program": "our DFT code", "run_in": "r²SCANh", "as_run": ["Our DFT code calculated the vibrations at Γ from displacements in r²SCANh, for the relaxed crystal, in its magnetic order. The force constants come from a coarser k-mesh than usual, on which soft polar vibrations come out too soft."], "in_general": "The harmonic frequencies at the zone centre of the primitive cell are calculated in the ground state's own method and magnetic order, for a metal or an insulator. They leave out the longitudinal shift, anharmonicity and the rest of the zone, so they can't show that a crystal is stable. Against 15 or more crystals' measurements, r²SCAN's and HSE06's highest frequency was typically 2 or 3% off, more if soft. Our DFT code gives the force constants, or VASP the forces on displaced atoms, from which our own scripts take them. The scripts impose the crystal's symmetry and the acoustic sum rule, and find the modes."}, "notes": ["Our DFT code calculated the vibrations at Γ from displacements in r²SCANh, for the relaxed crystal, in its magnetic order. The force constants come from a coarser k-mesh than usual, on which soft polar vibrations come out too soft."], "structure": {"cell": {"a": 6.638, "b": 6.756, "c": 8.614, "beta": 107.21}, "sites": [["K", "2a", 0.2363, 0, 0.4359], ["Eu", "2a", 0.2664, 0.9716, 0.944], ["Ge", "2a", 0.2777, 0.5175, 0.1784], ["S", "2a", 0.0715, 0.5767, 0.9297], ["S", "2a", 0.0792, 0.5237, 0.3401], ["S", "2a", 0.4787, 0.2512, 0.7755], ["S", "2a", 0.4721, 0.2474, 0.2045]], "relaxed_in": "r²SCANh", "starting_structure": "a measured one from the Crystallography Open Database"}, "values": {"lowest_optical_vibration_at_Γ_in_cm⁻¹": 63, "highest_vibration_at_Γ_without_the_longitudinal_shift_in_cm⁻¹": 417}, "notes_on_the_results": {"notes": ["Optical vibrations at Γ in cm⁻¹, each with the element that has the largest share of its kinetic energy: 63 (85% K), 67 (89% K), 71 (38% K), 75 (49% K), 76 (58% Eu), 80 (36% K), 80 (50% Eu), 94 (53% S), 99 (37% S), 101 (39% K), 115 (58% S), 116 (58% K), 118 (53% K), 121 (62% S), 124 (34% K), 132 (54% S), 139 (43% Eu), 142 (94% S), 147 (58% S), 162 (85% S), 171 (96% S), 182 (85% S), 192 (89% S), 196 (91% S), 202 (87% S), 225 (93% S), 229 (84% S), 235 (86% S), 237 (83% S), 245 (90% S), 254 (93% S), 377 (91% S), 379 (79% S), 383 (77% S), 384 (89% S), 398 (68% S), 400 (67% S), 415 (67% S), 417 (65% S).", "Each element's frequency in cm⁻¹, if one of its atoms moved in every primitive cell, all in step, with the other atoms held, as a root mean square over sites and directions: K 91, Eu 110, Ge 252 and S 250. The root mean square of all the frequencies at Γ, with the three acoustic ones as zero, is 218 cm⁻¹."]}, "run_times": {"this_calculation": ["Our DFT code, r²SCANh finite-difference Γ-point phonons with their ground state (14 atoms, 12 k-points, spin-polarised): 89 min on 32 vCPUs (Intel Xeon)."]}}